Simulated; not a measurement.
{"formula": "SrAu9Zn3", "space_group": "C2/m", "property": "optical response and colour of a metal", "method": {"name": "r²SCAN", "program": "dft", "known_error": "In our tests on 21 metals, its reflectance near 633 nm missed the measured one by 4 percentage points in the median, but by 19 to 28 in copper, TiN and AuAl₂, and in an earlier test by 38 in VN."}, "notes": ["The spectrum is that of independent particles, without local fields or spin–orbit coupling. The free electrons' damping isn't calculated, but taken as 0.1 eV. The transitions between bands are smeared by 0.1 eV, and their lifetimes, which would smooth peaks and dips, are left out.", "A reflectance is a flat surface's at normal incidence, and the colour is that of its mirror reflection in daylight. They and ε are means over polarisations. The film is free-standing and has that mean ε, and the sunlight is AM1.5G. The sphere is far smaller than the wavelength, and a value for a range is a mean over photon energy.", "r²SCAN puts the filled d bands of Au too high, so any transitions from them begin too low, in a true metal by some tenths of an eV.", "The lowest plasmon is taken as the first energy at which ε₁ rises through zero with an ε₂ under 2, or under 5 if that zero is sharp."], "structure": {"cell": {"a": 5.379, "b": 13.373, "c": 6.93, "beta": 108.67}, "sites": [["Sr", "2a", 0, 0, 0], ["Au", "2c", 0, 0, 0.5], ["Au", "8j", 0.0801, 0.3896, 0.2173], ["Au", "8j", 0.1359, 0.1787, 0.3335], ["Zn", "2d", 0, 0.5, 0.5], ["Zn", "4e", 0.25, 0.25, 0]], "relaxed_in": "r²SCAN", "starting_structure": "a calculated one from the Alexandria database"}, "values": {"unscreened_plasma_energy_of_free_electrons_eV": 5.72, "least_unscreened_plasma_energy_over_polarisations_eV": 5.32, "polarisation_of_plasmon_and_onset": "in the direction in which the crystal conducts best", "lowest_plasmon_eV": null, "interband_onset_eV": null, "reflectance_percent": {"450 nm": 63, "550 nm": 72, "633 nm": 75, "650 nm": 75}, "permittivity_at_633_nm": {"ε1": -16, "ε2": 14}, "interband_ε2": {"0.5 eV": 102, "0.75 eV": 59, "1 eV": 41, "1.25 eV": 31, "1.5 eV": 24, "2 eV": 13, "3 eV": 6.0, "5 eV": 4.9}, "plasmonic_quality_−ε1/ε2_at_633_nm": 1.1, "colour_CIELAB": {"L*": 88, "a*": -1, "b*": 8, "C*": 8}, "sunlight_absorbed_by_an_opaque_piece_percent": 25, "daylight_through_a_10_nm_film_percent": 31, "width_of_hyperbolic_range_eV": 0.0, "absorption_of_a_small_sphere_in_water_um2_per_um3": {"400 to 700 nm": 25, "700 to 1350 nm": 3.0}, "mean_interband_ε2_from_800_to_2500_nm": 47}, "ground_state": {"method": "r²SCAN", "program": "dft", "energy_above_hull_meV_per_atom": 0, "magnetic_order": "none"}, "notes_on_the_results": {"notes": ["The free electrons' plasma energy is 5.72 eV (5.9 at 32° from c, 5.9 along b and 5.3 at 51° from a). The plasmon is given for light polarised in the direction in which the crystal conducts best. That polarisation's ε₁ first rises through zero at 6.36 eV, but with an ε₂ of 3.6 that is too damped to count as a plasmon. With such a loss a zero counts only if its width is under a fifth of its energy, and this one's width is more than that energy. That polarisation has no plasmon up to 23 eV.", "For light polarised in the direction in which the crystal conducts best, the ε₂ of the transitions between bands is already over 1 at 0.3 eV, the lowest energy that is looked at, so no onset is given.", "The absorption of a small sphere of it in water has no strong, clear peak between 0.5 and 5 eV, but rises to 87 μm² per μm³ by 5 eV. The sphere's plasmon needs ε₁ near −3.5 and a small ε₂.", "From 6.26 eV to 6.99 eV, ε₁ is negative for one polarisation and positive for another. But to count as hyperbolic it has to be larger in size than ε₂ in both, and no such range is 0.05 eV wide. Within that stretch it comes nearest at 6.77 eV, where ε is −0.12 + 3.1i at 34° from a and 0.14 + 3.4i at 15° from c."]}, "run_times": {"this_property": ["r²SCAN single point with independent-particle optics (13 atoms, 324 k-points, 186 bands, k·p interpolation between the k-points): 84 s on 16 vCPUs (AMD EPYC)."]}}